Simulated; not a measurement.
{"formula": "YMg3Cu8", "space_group": "R3m", "property": "relaxed structure and formation energy", "method": {"name": "r²SCAN", "program": "dft", "known_error": "On alloys and other crystals with few anions or none in our tests, it missed measured formation enthalpies by 0.05 eV per atom and volumes by 1.5% on average. Its competing phases and elements may have used any of our builds. Put on one zero, their energies agreed within 0.13 meV per atom in nine of ten, but about one magnetic run in fifty ended in another state."}, "notes": ["A learned potential took the relaxation's first steps, and DFT finished it. No distortion of lower symmetry was looked for, except any that an order of spins or orbitals brings, so the crystal may be unstable against one.", "The hull is built from a list of measured and predicted phases of these elements, in the same method. Most of those were relaxed by a learned potential and then loosely by DFT, which in a few left the potential's cell as it was.", "In our tests the cohesive energies of 22 transition metals missed by 0.4 eV per atom on average, and a compound carries its elements' errors in proportion.", "The states at the Fermi level are averaged over about 0.1 eV.", "A label such as Mg1 counts that element's sites, in the structure's order.", "The formation energy is relative to hcp Y (ferromagnetic in r²SCAN, unlike the real metal; the moments lower that metal by about 40 meV per Y atom), hcp Mg and fcc Cu.", "Our list of phases has no other structure of this formula, so none was compared."], "structure": {"cell": {"a": 4.975, "c": 24.713}, "sites": [["Y", "3a", 0, 0, 0], ["Mg", "3a", 0, 0, 0.1283], ["Mg", "3a", 0, 0, 0.4968], ["Mg", "3a", 0, 0, 0.6163], ["Cu", "3a", 0, 0, 0.3107], ["Cu", "3a", 0, 0, 0.8118], ["Cu", "9b", 0.1668, 0.8332, 0.3967], ["Cu", "9b", 0.1674, 0.8326, 0.8936]], "relaxed_in": "r²SCAN", "before_relaxation": {"source": "a calculated one from the Alexandria database", "space_group": "R3m", "cell": {"a": 5.044, "c": 24.81}, "sites": [["Y", "3a", 0, 0, 0], ["Mg", "3a", 0, 0, 0.1285], ["Mg", "3a", 0, 0, 0.497], ["Mg", "3a", 0, 0, 0.6168], ["Cu", "3a", 0, 0, 0.3108], ["Cu", "3a", 0, 0, 0.8118], ["Cu", "9b", 0.1667, 0.8333, 0.3967], ["Cu", "9b", 0.1673, 0.8327, 0.8938]]}}, "values": {"formation_energy_eV_per_atom": -0.164, "energy_above_hull_meV_per_atom": 11, "cohesive_energy_eV_per_atom": 3.53, "band_gap_eV": 0.0, "states_at_fermi_level_per_eV_per_atom": 0.51, "unenhanced_sommerfeld_coefficient_mJ_per_K2_per_mol_of_atoms": 1.2, "density_g_per_cm3": 6.3, "volume_Å3_per_atom": 14.72, "magnetic_order": "none", "dimensions_of_bonding": 3, "is_polar": true, "nearest_neighbours_Å": {"Cu–Cu": 2.48, "Mg–Cu": 2.83, "Y–Cu": 2.93}, "neighbours": {"Y": "12 Cu (3 at 2.93, 6 at 2.94 and 3 at 3.00 Å) and 4 Mg (3 at 3.13 and 1 at 3.17 Å)", "Mg1": "12 Cu (3 at 2.83, 3 at 2.90 and 6 at 2.96 Å), 3 Mg at 3.00 Å and 1 Y at 3.17 Å", "Mg2": "12 Cu (3 at 2.86, 3 at 2.91 and 6 at 2.94 Å) and 4 Mg (1 at 2.95 and 3 at 3.00 Å)", "Mg3": "12 Cu (6 at 2.85, 3 at 2.95 and 3 at 3.16 Å), 1 Mg at 2.95 Å and 3 Y at 3.13 Å", "Cu1": "6 Cu (3 at 2.52 and 3 at 2.57 Å), 3 Y at 2.93 Å and 3 Mg at 2.95 Å [icosahedron]", "Cu2": "6 Cu at 2.48 Å and 6 Mg (3 at 2.90 and 3 at 2.91 Å) [icosahedron]", "Cu3": "6 Cu (1 at 2.48, 4 at 2.49 and 1 at 2.57 Å), 4 Mg (1 at 2.86, 2 at 2.96 and 1 at 3.16 Å) and 2 Y at 2.94 Å [icosahedron]", "Cu4": "6 Cu (3 at 2.48, 2 at 2.50 and 1 at 2.52 Å), 5 Mg (1 at 2.83, 2 at 2.85 and 2 at 2.94 Å) and 1 Y at 3.00 Å [icosahedron]"}, "lowest_mixture_of_other_formulas": [{"formula": "MgCu2", "space_group": "Fd-3m", "share_of_atoms": 0.5, "formation_energy_eV_per_atom": -0.126, "structure_is_from": "the Materials Project"}, {"formula": "YMgCu4", "space_group": "F-43m", "share_of_atoms": 0.5, "formation_energy_eV_per_atom": -0.224, "structure_is_from": "the Materials Project"}], "energy_above_that_mixture_meV_per_atom": 11}, "notes_on_the_results": {"notes": ["The relaxed crystal is itself among the listed phases, one from Alexandria.", "No lower state came from starting with parallel spins."]}, "run_times": {"relaxation_and_ground_state": ["The learned potential PET-MAD, first guess at the structure, which DFT may not use (12 atoms): 18 s on 4 vCPUs (Intel Xeon).", "r²SCAN single point, 5 runs (12 atoms): from 10 s (196 k-points, light settings) to 37 s (500 k-points) on 4 vCPUs (AMD EPYC), summing to 2.1 min.", "r²SCAN relaxation (12 atoms, 256 k-points, 4 steps): 11 s on 16 vCPUs (AMD EPYC).", "r²SCAN single point with band energies (12 atoms, 256 k-points, bands at 150 k-points): 15 s on 16 vCPUs (AMD EPYC).", "Together these used 16 vCPU-minutes."]}}